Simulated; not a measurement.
{"formula": "LaFeGa3", "space_group": "Pm-3m", "property": "plasma frequency and Fermi velocity", "method": {"name": "r²SCAN", "program": "The DFT code and BoltzTraP2 26.3.1", "known_error": "In our tests on 28 metals, its plasma frequencies missed the measured ones by 13% in the median and were mostly too high, most of all in the magnets Fe and FeSn, at 1.7 and 2.6 times the measured."}, "notes": ["BoltzTraP2 interpolated the bands from 664 irreducible k-points. The sums over the Fermi surface are at 300 K, without spin–orbit coupling, averaged over magnetic domains. The plasma frequency is Drude's, unscreened. All electrons are taken to have one mean free path λ, which isn't calculated. Correlations that make electrons heavier are left out.", "These are the figures of the magnetic order that is given, and can change much with that order.", "The remaining notes are on the crystal's structure and ground state.", "r²SCAN puts the magnetic metals Cr, Fe and Co too low in energy beside many of their compounds, so one that has been made can seem unstable, most of all where that element is among its competing phases.", "r²SCAN can give a metal moments that are too large, or that the real one lacks, and can choose the wrong order."], "caution": "The crystal's structure or ground state is in some doubt; see the notes after the results.", "values": {"plasma_frequency_eV": 1.81, "rms_fermi_velocity_1e5_m_per_s": 2.68, "resistivity_times_mean_free_path_1e-16_ohm_m2": 47.0}, "structure": {"cell": {"a": 4.617}, "sites": [["La", "1a", 0, 0, 0], ["Fe", "1b", 0.5, 0.5, 0.5], ["Ga", "3c", 0, 0.5, 0.5]], "relaxed_in": "r²SCAN", "starting_structure": "a calculated one from the Alexandria database"}, "ground_state": {"method": "r²SCAN", "program": "dft", "energy_above_hull_meV_per_atom": 152, "magnetic_order": "antiferromagnetic"}, "notes_on_the_results": {"notes": ["On their own k-mesh, these sums have 0.35 states per eV and atom at the Fermi level.", "The remaining notes are on the crystal's structure and ground state.", "In its magnetic order, a distortion strains the crystal by up to 0.3%, which is averaged out in the structure that is given."]}, "run_times": {"this_property": ["r²SCAN single point with band energies, 7 runs (10 atoms, 486 k-points, spin-polarised): from 12 s (bands at 108 k-points) to 42 s (bands at 664 k-points) on 16 vCPUs (AMD EPYC), summing to 2.9 min.", "BoltzTraP2, band interpolation and Boltzmann transport, 4 runs (10 atoms, 6 bands): from 4 s (256 irreducible k-points) to 7 s (664 irreducible k-points) on 4 vCPUs (AMD EPYC), summing to 23 s.", "Together these used 48 vCPU-minutes."]}}